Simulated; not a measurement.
{"formula": "Sc3N2", "space_group": "R-3m", "property": "magnetic moments under pressure", "method": {"name": "r²SCAN, from cells of slightly less and more volume with the shape and atoms relaxed, at 0 K", "program": "dft", "known_error": "In our tests of r²SCAN on three strongly magnetic metals, the net moment's fall with pressure was within 12% of the measured one in two of them, but three times too small in YFe₂, and in 29 crystals whose d ln m/d ln V was 1 or more, another meta-GGA found no magnetic order in half, and typically differed by a factor of two in the rest."}, "notes": ["Those differ slightly, which adds to the error of any difference between the runs, and can by itself fail a check."], "caution": "The crystal's structure or ground state is in some doubt; see the notes after the results.", "values": {"log_moment_slope_with_log_volume": 0.19, "hydrostatic_bulk_modulus_GPa": 120}, "structure": {"cell": {"a": 3.208, "c": 23.96}, "sites": [["Sc", "3a", 0, 0, 0], ["Sc", "6c", 0, 0, 0.2292], ["N", "6c", 0, 0, 0.3891]], "relaxed_in": "r²SCAN", "starting_structure": "a calculated one, made by putting other elements into a structure from the Materials Project or the Crystallography Open Database and relaxing it with the learned potential PET-OMat"}, "ground_state": {"method": "r²SCAN", "program": "dft", "energy_above_hull_meV_per_atom": 24, "magnetic_order": "antiferromagnetic"}, "notes_on_the_results": {"notes": ["With 2% less and more volume (steps of 0.02 in ln V), and the shape and atoms relaxed, in the same magnetic order, the pressure changes by +2.53 and −2.29 GPa, which is a bulk modulus of 120 GPa. Each 1% of volume changes a by 0.28% and c by 0.43%.", "The integral of the spin density's size, which is 0.20 μB per atom, changes by −0.36% when squeezed and by +0.41% when stretched, so d ln m/d ln V is 0.19.", "The remaining notes are on the crystal's structure and ground state.", "Another structure of this formula, one from Alexandria in space group P-3m1, lies 11 meV per atom below the crystal.", "Only some starts reach its moments, and DFT often gives such a metal moments that the real one lacks, so this one's may not be real."]}, "run_times": {"this_property": ["r²SCAN relaxation in a fixed cell, 3 runs (5 atoms, 1,350 k-points, spin-polarised): from 14 s (2 steps) to 18 s (4 steps) on 16 vCPUs (AMD EPYC), summing to 48 s.", "r²SCAN relaxation in a fixed cell, 2 runs (5 atoms, 1,350 k-points, spin-polarised, 4 steps): 50 s each on 16 vCPUs (AMD EPYC).", "Together these used 39 vCPU-minutes."]}}